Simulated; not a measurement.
{"formula": "Cu3SbSe4", "space_group": "I-42m", "property": "plasma frequency and Fermi velocity", "method": {"name": "r²SCAN", "program": "The DFT code and BoltzTraP2 26.3.1", "known_error": "In our tests on 28 metals, its plasma frequencies missed the measured ones by 13% in the median and were mostly too high, most of all in the magnets Fe and FeSn, at 1.7 and 2.6 times the measured."}, "notes": ["BoltzTraP2 interpolated the bands from 278 irreducible k-points. The sums over the Fermi surface are at 300 K, without spin–orbit coupling. The plasma frequency is Drude's, unscreened. All electrons are taken to have one mean free path λ, which isn't calculated. Correlations that make electrons heavier are left out.", "The remaining notes are on the crystal's structure and ground state.", "r²SCAN puts Cu's and Ag's filled d levels too high, so such a compound's gap is typically 0.6 to 1.1 eV too narrow, and can close."], "caution": "Some of these results are doubtful; see the notes after them.", "values": {"plasma_frequency_eV": 1.78, "rms_fermi_velocity_1e5_m_per_s": 3.37, "resistivity_times_mean_free_path_1e-16_ohm_m2": 54.7, "lowest_plasma_frequency_eV": 1.49, "highest_plasma_frequency_eV": 1.91, "resistivity_times_mean_free_path_along_best_axis_1e-16_ohm_m2": 48.5, "resistivity_times_mean_free_path_along_worst_axis_1e-16_ohm_m2": 73.3}, "structure": {"cell": {"a": 5.664, "c": 11.286}, "sites": [["Cu", "2a", 0, 0, 0], ["Cu", "4d", 0, 0.5, 0.25], ["Sb", "2b", 0, 0, 0.5], ["Se", "8i", 0.2343, 0.2343, 0.1337]], "relaxed_in": "r²SCAN", "starting_structure": "a measured one from the Crystallography Open Database"}, "measured": ["The measured band gap is about 0.29 eV, a direct gap, at room temperature, by diffuse reflectance, on a polycrystal, taken here to be of the form with space group I-42m (Wei et al., Journal of Materials Chemistry A, 2014).", "A measured gap includes the effects of vibrations and of spin–orbit coupling, which usually narrow it, and an optical one is lower again by the exciton's binding. Where the gap is indirect, a value that isn't said to be direct or indirect may be the lowest direct gap."], "ground_state": {"method": "r²SCAN", "program": "dft", "energy_above_hull_meV_per_atom": 0, "magnetic_order": "none"}, "notes_on_the_results": {"notes": ["A gap has been measured in this crystal, though the bands that are used here have none. So it may really be no metal, and the results hold only for the calculated state.", "The plasma frequency is 1.91 eV in the ab plane and 1.49 along c, with a root mean square of 1.78.", "The resistivity times λ is 48.5 × 10⁻¹⁶ Ω m² in the ab plane and 73.3 along c, with a harmonic mean of 54.7.", "The remaining notes are on the crystal's structure and ground state.", "Learned potentials relaxed some other structures of this formula and put them higher, and DFT didn't calculate them, so one may still be lower."]}, "run_times": {"this_property": ["r²SCAN single point with band energies, 2 runs (8 atoms, 245 k-points): 21 s (bands at 46 k-points) and 33 s (bands at 114 k-points) on 4 vCPUs (AMD EPYC).", "r²SCAN single point with band energies, 3 runs (8 atoms, 245 k-points): from 28 s (bands at 278 k-points) to 44 s (bands at 320 k-points) on 16 vCPUs (Intel Xeon), summing to 1.8 min.", "BoltzTraP2, band interpolation and Boltzmann transport, 3 runs (8 atoms, 4 bands): from 3 s (46 irreducible k-points) to 3 s (278 irreducible k-points) on 4 vCPUs (AMD EPYC), summing to 9 s.", "Together these used 34 vCPU-minutes."]}}